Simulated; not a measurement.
{"fragment": "AlH(CH3)2F", "formula": "AlC2H7F", "face": "RuAl(110)", "about": "Part of a network of reactions for the thermal atomic layer deposition of RuAl on itself. The slab was cut from the crystal at rev-vdW-DF2's lattice (a = 2.993 Å), and is 6.3 Å thick, with its lowest 50% of atoms held and Al and Ru outermost. In rev-vdW-DF2 its surface energy is 42% above that of the lowest face that was tried, (100), at chemical potentials midway between those of the film's equilibria with its two neighbouring solids. In rev-vdW-DF2's tests of this slab with Cl, CO and an adatom, a finer k-mesh than the energies' moved an energy of adsorption by up to 0.007 eV (0.4%), a wider cell (where the site was the same) by 0.01 eV (0.6%), and more held layers by 0.05 eV (2.7%), where the percentages are of those energies' mean size. The clean slab has no moment in rev-vdW-DF2, but r²SCAN+rVV10 has a magnetic state that is 1 meV an atom lower, which isn't used.", "method": "Plane-wave PAW DFT. rev-vdW-DF2 made the structures and vibrations, from starts that learned potentials proposed, and r²SCAN+rVV10, optB88-vdW and RPBE are single points on those structures. optB88-vdW is close kin to rev-vdW-DF2, so their agreement shows little, and RPBE has no dispersion, so it binds large fragments too weakly. A star marks what is adsorbed. Each fragment is alone in its cell on a clean face, where a film that grows is crowded and rough. Energies are electronic, with no zero-point energy unless they say so. The slab is Al32Ru32, with its lowest 32 atoms held, in a cell of 1.01 nm² by 25 Å, with a dipole correction. Its k-mesh is 2×2 shifted for structures and 3×3 for energies, which are extrapolated from a Gaussian smearing of 0.2 eV. Each energy had a search for lower electronic states. rev-vdW-DF2's also tested for a magnet, and the other methods have spin only where it found one. Free molecules and solids were relaxed in rev-vdW-DF2 too, in cells and meshes of their own, and each method has one cutoff for them and the slab. Atoms count as bonded within 1.22 times the sum of their covalent radii plus 0.1 Å, and hollows of different stacking aren't told apart. Wavenumbers are with the slab held still, so by the reduced mass the stretch of a bond to one of its atoms is too low, by up to about half where that atom is much the lighter.", "search": "The learned potential PET-MAD relaxed 112 starts, which were made by docking it at random sites. It then tried 64 changes to the lowest. Another learned potential relaxed 144 more starts. DFT relaxed 5 of the proposed structures.", "known_errors": ["Against 9 binding energies of H, O and small molecules on Ru, Rh and Ir, derived from measurements, the mean absolute error was 0.33 eV (29% of the mean size) in rev-vdW-DF2, 0.49 (43%) in r²SCAN+rVV10, 0.33 (29%) in optB88-vdW and 0.29 (25%) in RPBE. In rev-vdW-DF2, all of them were too strong. RPBE's error is mostly that of NH₃ and two alkanes, which it binds too weakly or not at all. In rev-vdW-DF2, 7 differences between them of over 0.2 eV (0.61 on average) were 25% off, and 100% had the right sign. So rev-vdW-DF2 missed our pass mark (0.2 eV and 25%, with differences under 50% off and 85% right in sign). Trends between faces are barely tested. No measured case had a halogen, a precursor or a large ligand, or was on Mo or a compound.", "In all 26 whole reactions that were checked against tabulated enthalpies (of metal halides, carbonyls and RuO₄), all four methods put the way from the gaseous precursor to the film too far uphill, by a mean 1.6 to 1.9 eV a molecule (47% to 57% of the mean size). Their spread doesn't show this error, and how it's shared among the steps is unknown.", "A random 75 early fragments were searched again, about three times as hard and from another seed. In rev-vdW-DF2 that found a state over 0.1 eV lower (3% of a mean formation energy) in 6 of them, by at most 0.8 eV. The larger ones among them had had about 50 to 65 starts on PET-MAD, where later ones have 112."], "first_starts_that_became_something_else_on_PET-MAD": {"Al(CH3)2F* + H*": 38, "AlH(CH3)F* + CH3*": 34, "Al(CH3)F* + CH3* + H*": 9, "AlHF* + 2 CH3*": 4, "others": 4}, "formation_energy_eV": {"reaction": "Al(solid) + 2 CH4(g) + HF(g) → AlH(CH3)2F* + H2(g)", "rev-vdW-DF2": -1.89, "r²SCAN+rVV10": -2.2, "optB88-vdW": -2.06, "RPBE": -0.66, "range": "1.54 eV, 90% of their mean size (0.31 eV without RPBE)", "signs": "agree"}, "in_rev-vdW-DF2": {"bonded": "Al to 1 Al and 2 Ru; C to 1 Ru; F to 1 Al; H to 1 Al and 2 Ru", "bonds_to_the_slab_Å": {"Al1–Ru(s)": [2.52, 2.91], "Al1–Al(s)": [2.77], "C2–Ru(s)": [2.34], "F10–Al(s)": [2.12], "H11–Ru(s)": [1.81, 1.83], "H11–Al(s)": [1.85]}, "own_bonds_Å": {"Al1–C2": 2.13, "Al1–C6": 1.95, "Al1–F10": 1.76, "Al1–H11": 1.92}, "bader_charge_e": -0.5, "bader_charges_e": {"Al1": 2.29, "C2": -0.57, "C6": -0.72, "F10": -0.95}, "work_function_eV": {"clean": 4.91, "with_it": 4.59}, "d_band_centre_of_the_bonded_atoms_when_clean_eV": -0.83, "largest_move_of_a_slab_atom_Å": 0.27, "wavenumbers_cm-1": "42 68 91 100 126 142 162 177 195 228 291 406 516 561 649 664 674 703 962 1036 1175 1186 1198 1371 1392 1395 1407 2814 2874 2932 2992 3005 3013", "poses_and_their_eV_above_it_on_the_structures_mesh": [["Al to 1 Al and 2 Ru; C to 1 Ru; F to 1 Al; H to 1 Al and 2 Ru", 0.0], ["Al to 1 Al and 2 Ru; F to 1 Al; H to 1 Al and 2 Ru", 0.18], ["Al to 1 Al and 2 Ru; F to 1 Al; H to 1 Al and 2 Ru", 0.23]], "structure_Å": "Al1 0.00 0.00 2.29; C2 -1.61 -1.39 2.45; H3 -2.33 -0.77 3.01; H4 -0.86 -1.77 3.19; H5 -2.13 -2.33 2.19; C6 -0.09 1.22 3.81; H7 -1.06 1.73 3.85; H8 0.69 1.98 3.75; H9 0.04 0.68 4.77; F10 1.51 -0.90 2.15; H11 -0.87 0.94 0.86; Al(s) 1.42 -0.76 0.04; Ru(s) 0.51 1.73 0.01; Ru(s) -1.27 -0.73 0.24; Al(s) -2.20 1.81 -0.09"}, "run_times": ["a search for a fragment's poses with the learned potential PET-MAD (75 atoms): 470 s on 16 vCPUs (Intel Xeon).", "relaxations with a learned potential, and not DFT (75 atoms): 32 s on one shared H100.", "rev-vdW-DF2 relaxation of a slab, 6 runs (64 to 75 atoms): 22 to 244 s each on 16 vCPUs (AMD EPYC, Intel Xeon).", "rev-vdW-DF2 single point on a slab, with a search for lower electronic states, 3 runs (64 to 75 atoms): 15 to 615 s each on 16 vCPUs (AMD EPYC, Intel Xeon).", "r²SCAN+rVV10 single point on a slab, with a search for lower electronic states, 2 runs (64 to 75 atoms): 98 to 202 s each on 16 vCPUs (Intel Xeon).", "optB88-vdW single point on a slab, with a search for lower electronic states, 2 runs (64 to 75 atoms): 29 to 42 s each on 16 vCPUs (AMD EPYC).", "RPBE single point on a slab, with a search for lower electronic states, 2 runs (64 to 75 atoms): 24 to 54 s each on 16 vCPUs (AMD EPYC, Intel Xeon).", "rev-vdW-DF2 force constants of an adsorbate by finite differences in the DFT code, 2 runs (75 atoms): 306 to 464 s each on 16 vCPUs (AMD EPYC)."]}